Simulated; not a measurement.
{"formula": "BaPdAu2", "space_group": "R-3m", "property": "Mössbauer parameters", "of": {"nucleus": "197Au"}, "method": {"name": "r²SCAN", "program": "dft", "known_error": "Those of linear gold(I) were 11 to 38% too small, and those of square-planar gold(III) up to 1.9 mm/s off, most of all where the measured one is near zero."}, "notes": ["Spin–orbit coupling is left out, which can move the gradients at and beside Au. In our tests it moved some heavy elements' by next to nothing, and Bi's in Bi₂Se₃ by over half.", "The line was fitted to shifts from −1.47 to +2.45 mm/s, so one outside that range may be further off."], "structure": {"cell": {"a": 4.67, "c": 16.274}, "sites": [["Ba", "3a", 0, 0, 0], ["Pd", "3b", 0, 0, 0.5], ["Au", "6c", 0, 0, 0.1978]], "relaxed_in": "r²SCAN", "starting_structure": "a calculated one from the Alexandria database"}, "values": {"sites": {"Au": {"isomer_shift_mm_per_s": null, "quadrupole_splitting_mm_per_s": 3.37, "Vzz_1e21_V_per_m2": 31.8, "asymmetry": 0, "Vzz_axis": "along c"}}}, "ground_state": {"method": "r²SCAN", "program": "dft", "energy_above_hull_meV_per_atom": 100, "magnetic_order": "none"}, "notes_on_the_results": {"notes": ["The parameters are for atoms at rest. Velocities are for the γ ray of 77.3 keV. The splitting has the sign of eQVzz, for the ground level's tabulated quadrupole moment Q of +547 mb (Stone, IAEA, INDC(NDS)-0833, 2021).", "At Au the isomer shift comes out as +4.01 mm/s.", "By Löwdin's projections in the DFT code, Au's d orbitals hold 9.71 electrons, and dxy + dx²−y² − (dxz + dyz)/2 − dz² is −0.02, with z along the axis of Vzz. These counts move charge from anions to cations, so they compare only between sites with like neighbours, and to about 0.03 electron. A positive imbalance makes Vzz more positive, but uneven p orbitals, which aren't counted, often outweigh it.", "The isomer shift is against a source in Pt, from the density at the nucleus by a straight line that is fitted to the measured shifts of 12 sites. It misses those by nearly a fifth of their range, so the shift isn't given as a value."]}, "run_times": {"this_property": ["r²SCAN single point with electric field gradients (4 atoms, 12,348 k-points): 94 s on 4 vCPUs (Intel Xeon).", "r²SCAN single point with electric field gradients on a coarser k-mesh as a check (4 atoms, 4,500 k-points): 2.2 min on 4 vCPUs (Intel Xeon).", "r²SCAN single point (4 atoms, 1,960 k-points): 41 s on 4 vCPUs (Intel Xeon).", "Together these used 18 vCPU-minutes."]}}